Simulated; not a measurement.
{"property": "capture of carriers at a defect's level", "host": "β-Ga₂O₃", "formula": "Ga2O3", "space_group": "C2/m", "defect": "a vacancy of O next to a vacancy of O", "symbol": "v_O–v_O", "level": "(+2/+1)", "lies_on": "site 1 of O's 3 kinds (3 Ga at a mean 1.91 Å in the crystal) and site 3 of O's 3 kinds (3 Ga at a mean 1.87 Å in the crystal)", "series": ["Capture at the levels of v_O–v_O in β-Ga₂O₃", "Capture at the (+2/+1) level of v_O in β-Ga₂O₃, alone and with a neighbouring defect"], "method": "Every value is calculated by DFT, and not measured, in our plane-wave PAW DFT code. Each is under its method's name: the screened hybrid HSE06; DD-r²SCAN, which is r²SCAN with a share of 1/ε∞ = 0.265 of unscreened exact exchange; the middle-range hybrid HISS; or plain r²SCAN, whose gap is too narrow. The cell has 170 sites, on r²SCAN's lattice, with one mean-value k-point and smooth cutoffs centred on 510 eV (HSE06 and HISS) and 540 eV (DD-r²SCAN and r²SCAN). Each charge's start came from a search of many sites, shapes and spins in r²SCAN and HSE06, on an earlier build. HSE06 relaxed those starts. To find two states that a downhill path joins, one charge's structure is then given the other charge and relaxed. Each method relaxed both states at those spins, and followed each along the line through the minima, with closed shells kept unpolarised. Lower electronic states were searched for at both minima's structures, and not at the other points. The points take a looser SCF tolerance than the default, which moved a test's energy by under 0.2 meV. Where the carrier leaves its orbital on the defect, the difference of the two curves is extended as a straight line. Levels have Kumagai and Oba's correction (Phys. Rev. B 89, 195205), and count from that method's own band edges. The ions beyond the cell are added, as a second vibration that a point charge displaces, to the relaxation energies, Huang–Rhys factors, light, barriers and cross-sections. Cross-sections follow Alkauskas, Yan and Van de Walle (Phys. Rev. B 90, 075202), on each method's anharmonic curves. All take HSE06's electron–phonon coupling with the bands within 26 meV of the edge, uncorrected for the cell's charge, and a point charge's Sommerfeld factor at HSE06's harmonic mean mass. That analysis is by our own code. There is no spin–orbit coupling, dispersion term, vibrational entropy or narrowing of the gap by vibrations.", "lab_check": {"result": "This kind missed most of the marks that were set before it was compared with measurements. Only its levels passed. The figures are HSE06's, mostly for Si, Ge and GaN, and no gate oxide or silicon nitride was checked.", "levels": "Passed in HSE06 and DD-r²SCAN, and missed in the other two. 55 of 57 were found, and missed by 0.13 eV on average (10% of the gap), and by up to 0.67. DD-r²SCAN's missed by 0.13, HISS's by 0.18 and r²SCAN's by 0.28. Differences within a host missed by 0.14 eV, which is 90% of their mean size, though those over 0.2 eV had the right sign in 93% of pairs. The only three in oxides (Ga₂O₃ and ZnO) were all about 0.4 eV too shallow (34 to 71% of their depth). HSE06's gaps of GaN and AlN are 8% too narrow, and the other hybrids' 5 to 16% too wide. Oxides' gaps may be further off.", "relaxation_energies": "Missed. 20 were too large by 0.17 eV on average (53% of the measured mean), as an offset and not a factor, and the other hybrids' were larger still. In GaN about 0.07 eV of that comes from how the measured ones are defined. Changes within a host were good to 28%, and those over 0.1 eV had the right sign in 96% of pairs. Ten phonon energies were 37% too low, largely as they leave out the ions beyond the cell.", "light": "Missed. All 16 energies were too low, by 0.45 eV on average (17%; DD-r²SCAN's missed by 12% and HISS's by 11%) and by up to 1.3 in ZnO, though changes over 0.2 eV within a host all had the right sign. Ten widths in GaN were within 11% on average, but their order was unreliable.", "cross_sections": "Missed badly. 30 of 44 got a value. The 16 that release under three times their relaxation energy were off by a median factor of 10, and by up to 10⁵. The other 14 were off by a median factor of about 6,000, and by up to 10¹⁰ or more, nearly all too low, as were all 7 at attractive centres.", "barriers": "Missed. The cross-sections' own had a value for only 11, which missed by 0.02 eV on average, or as much as their size. Of the 16 classical barriers on the curves, 8 were under 0.1 eV, and the rest were 0.12 to 2.3 eV. So a high barrier or a small cross-section here doesn't show that the real capture is slow."}, "known_error": "A random sample, of 69 levels of 25 defects, was repeated in HSE06 in a cell about twice as large, at one k-point. In gaps over 2 eV the levels moved by 0.3% of the gap on average, the relaxation energies by 1.5% of their mean and the barriers by 5% of theirs. In narrower gaps those were 1.3%, 7% and 27%, the last mostly in a few cases. Cross-sections typically moved under twofold, but at worst by over 10⁵ (in Ge). By the later, fuller set of those repeats, about one in nine distances between the minima, and one in seven Huang–Rhys factors, moved by 10% or more. Searching 26 crossings in all coordinates changed their barriers by about 20% of their mean, and lowered 5 by over 0.1 eV. In a small cell, VASP's HSE06 repeated 172 sums of the two relaxation energies to 0.3% of their mean in the wider gaps, and to 0.5% in the narrower. In one more it ended in another electronic state, and was 55% higher. A barrier that rests on an extended curve is rough. Searching 61 defects again, with three times the random moves, found a lower state at 7 of their 183 stable charges (4%).", "definitions": "Q is the mass-weighted distance along the straight line from the higher charge's minimum (x = 0) to the lower's (x = 1). A charge's relaxation energy is its energy at the other's structure above its own minimum. Its phonon energy is from the cell's curvature along Q about that minimum, and its Huang–Rhys factor counts the phonons in its relaxation. A barrier on the curves is the least classical energy at which the two states meet, with the carrier at its band's edge. Tunnelling or a crossing off the line can make a real activation energy far lower, and a repulsive centre's field adds to it. Marcus's is (released − λ)²/4λ, for the mean relaxation energy λ, where the two are within twofold. A capture is inverted if it releases more than the final charge's relaxation energy. Light's energies are vertical ones, between the level and that band's edge. They're given where they lie in the gap and both charges keep the carrier on the defect, and don't show that it glows. A width is at half height, for a Gaussian. It takes one vibration along the line for all those in the cell, and so is narrower than they would give wherever soft and stiff ones both take part. A cross-section is for direct capture by many phonons alone, into one final structure, and is the coefficient over √(3kT/m), with the density-of-states mass. It leaves out capture through excited or hydrogen-like states, other vibrations, Auger capture and light, so a real one can be far larger. The carrier is taken to be in its band, though many oxides trap holes by themselves. A host's atom between the sites, with an empty site beside it, has sometimes just swung aside by about 1 Å, with its bonds whole. A small v is a vacancy.", "notes_with_values_in_HSE06_unless_they_name_another_method": ["In this host HSE06 traps a hole with no defect, about 0.24 eV from its band's edge. So a defect binds one only by as much as its level is deeper than that.", "Some of these results are doubtful; see the notes after them."], "band_gap_eV": {"HSE06": 4.21, "DD-r²SCAN": 5.54, "HISS": 5.39, "r²SCAN": 3.02}, "level_above_valence_band_eV": {"HSE06": 3.45, "DD-r²SCAN": 4.17, "HISS": 4.21, "r²SCAN": 2.49}, "distance_between_the_minima_u½Å": {"HSE06": 5.23, "DD-r²SCAN": 5.05, "HISS": 4.95, "r²SCAN": 5.29}, "longest_move_of_an_atom_Å": {"HSE06": 0.56, "DD-r²SCAN": 0.54, "HISS": 0.52, "r²SCAN": 0.56}, "part_of_each_relaxation_energy_from_ions_beyond_the_cell_eV": 0.3, "states": [{"charge": 2, "net_spin_μB": 0, "structure_in_HSE06": "A 3-fold site of O is empty. A 3-fold site of O is empty. The two empty sites are 2.95 Å apart. Of the host's other atoms, these have drawn together: Ga–Ga from 3.04 to 2.53 Å.", "relaxation_energy_eV": {"HSE06": 1.29, "DD-r²SCAN": 1.32, "HISS": 1.35, "r²SCAN": 1.23}, "phonon_energy_meV": {"HSE06": 18, "DD-r²SCAN": 18, "HISS": 19, "r²SCAN": 17}, "Huang_Rhys_factor": {"HSE06": 60.0, "DD-r²SCAN": 60.0, "HISS": 59.0, "r²SCAN": 59.0}}, {"charge": 1, "net_spin_μB": 1, "structure_in_HSE06": "A 3-fold site of O is empty. A 3-fold site of O is empty. The two empty sites are 2.95 Å apart.", "relaxation_is_a_rough_one_from_an_extended_curve_in": "HSE06, DD-r²SCAN, HISS and r²SCAN", "relaxation_energy_eV": {"HSE06": 1.26, "DD-r²SCAN": 1.29, "HISS": 1.32, "r²SCAN": 1.15}, "phonon_energy_meV": {"HSE06": 19, "DD-r²SCAN": 20, "HISS": 20, "r²SCAN": 18}, "Huang_Rhys_factor": {"HSE06": 55.0, "DD-r²SCAN": 54.0, "HISS": 54.0, "r²SCAN": 51.0}}], "electron_capture": {"reaction": "v_O–v_O(+2) + e⁻ → v_O–v_O(+1)", "centre": "attractive", "energy_released_eV": {"HSE06": 0.76, "DD-r²SCAN": 1.37, "HISS": 1.18, "r²SCAN": 0.53}, "barrier_rests_on_an_extended_curve_in": "HSE06, DD-r²SCAN, HISS and r²SCAN", "barrier_on_the_curves_eV": {"HSE06": 0.05, "DD-r²SCAN": 0.0, "HISS": 0.0, "r²SCAN": 0.09}, "Marcus's_barrier_eV": {"HSE06": 0.05, "DD-r²SCAN": 0.0, "HISS": 0.0, "r²SCAN": 0.09}, "absorbed_light_that_frees_the_carrier_eV": {"HSE06": 2.05, "DD-r²SCAN": 2.7, "HISS": 2.54, "r²SCAN": 1.76}, "doubts_on_the_cross_section": "A value over 1.6e-13 cm² passes what s-wave scattering allows at 300 K, so it only shows that the capture is very fast.", "direct_multiphonon_cross_section_at_300_K_cm²": {"HSE06": 1.8e-13, "DD-r²SCAN": 1.4e-12, "HISS": 1.1e-12, "r²SCAN": 4.1e-14}, "its_range_among_the_hybrids_in_decades": 0.9, "in_HSE06": {"coupling_eV_per_u½Å": 0.056, "coupling_taken_at": "v_O–v_O(+1)", "Sommerfeld_factor_at_300_K": 15.0, "coefficient_at_300_K_cm³_per_s": 4e-06, "cross_section_cm²": {"150 K": 1.8e-13, "450 K": 1.6e-13}, "its_activation_energy_near_300_K_eV": 0.0}}, "hole_capture": {"reaction": "v_O–v_O(+1) + h⁺ → v_O–v_O(+2)", "centre": "repulsive", "energy_released_eV": {"HSE06": 3.45, "DD-r²SCAN": 4.17, "HISS": 4.21, "r²SCAN": 2.49}, "Marcus's_barrier_eV": {"HSE06": 0.93, "DD-r²SCAN": 1.57, "HISS": 1.54, "r²SCAN": 0.35}, "emitted_light_eV": {"HSE06": 2.16, "DD-r²SCAN": 2.85, "HISS": 2.85, "r²SCAN": 1.26}, "its_width_at_0_K_eV": {"HSE06": 0.47, "DD-r²SCAN": 0.48, "HISS": 0.49, "r²SCAN": 0.46}, "doubts_on_the_cross_section": "The coupling along the line is very weak, as it is where symmetry forbids it, so other vibrations, or a band just past the edge, may carry the capture. A point charge overstates the repulsion of so heavy or weakly screened a carrier.", "direct_multiphonon_cross_section_at_300_K_cm²": {"HSE06": "under 1e-24", "DD-r²SCAN": "under 1e-24", "HISS": "under 1e-24", "r²SCAN": "under 1e-24"}, "in_HSE06": {"coupling_eV_per_u½Å": 0.003, "coupling_taken_at": "v_O–v_O(+1)", "Sommerfeld_factor_at_300_K": 1.4e-05}}, "agreement_between_methods": {"the_level_lies": {"in the gap's upper half": "HSE06, DD-r²SCAN, HISS and r²SCAN"}, "the_lower_barrier_on_the_curves_is": {"the electron's": "HSE06, DD-r²SCAN, HISS and r²SCAN"}, "the_electron's_capture_is": {"not inverted": "HSE06, HISS and r²SCAN", "inverted": "DD-r²SCAN"}, "the_hole's_capture_is": {"inverted": "HSE06, DD-r²SCAN, HISS and r²SCAN"}, "range_of_λ_among_the_hybrids_as_percent_of_its_mean": 5}, "atoms_in_HSE06": {"orbital_that_takes_the_carrier": "By Löwdin's projections at x = 0.4 and one k-point, which can make like atoms differ, it has 29% on Ga1 (mostly p), 11% on Ga5 (mostly p), 10% on Ga4 (mostly p) and 7% on Ga2 (mostly p), and 6% on the half of the atoms that is furthest from the defect.", "bonds_and_near_distances_that_change_most_Å_from_+2_to_+1": ["Ga4–Ga1 4.181 → 3.569", "Ga1–Ga5 3.886 → 3.343", "Ga3–Ga1 3.161 → 3.422", "Ga1–O4 1.855 → 1.923", "O6–Ga5 1.888 → 1.953", "O2–Ga7 2.244 → 2.180", "Ga4–O5 1.892 → 1.945", "Ga6–O1 2.003 → 1.960", "O3–Ga1 1.856 → 1.898"], "shortest_distances_between_a_vacancy's_neighbours_Å": ["Ga–Ga 2.53 → 2.56 (3.04 in the perfect crystal)", "Ga–Ga 3.16 → 3.42 (3.33 in the perfect crystal)", "Ga–Ga 3.40 → 3.28 (3.04 in the perfect crystal)", "Ga–Ga 3.50 → 3.37 (3.33 in the perfect crystal)", "Ga–Ga 3.89 → 3.34 (3.30 in the perfect crystal)", "Ga–Ga 4.18 → 3.57 (3.30 in the perfect crystal)"], "columns": "atom | place at x = 0, in Å from the defect's middle | move to x = 1, in Å | moments at x = 0 and 1, in μB | Bader charges likewise", "nearest_atoms": ["Ga1 | 0.05 -0.39 -1.21 | 0.21 -0.14 0.49 | 0.00 0.28 | 1.09 0.83", "Ga2 | 0.29 2.08 -0.70 | -0.07 -0.04 -0.03 | 0.00 0.13 | 1.61 1.43", "Ga3 | -2.88 0.77 -1.39 | 0.06 -0.01 -0.01 | 0.00 0.04 | 1.98 1.96", "Ga4 | 0.29 -2.46 2.41 | 0.02 0.06 -0.09 | 0.00 0.10 | 2.01 1.94", "Ga5 | 0.31 0.94 2.43 | 0.03 -0.06 -0.12 | 0.00 0.10 | 2.00 1.93", "O1 | -0.17 0.73 -3.59 | 0.00 0.04 -0.07 | 0.00 0.01 | -1.35 -1.35", "O2 | 2.19 -2.21 2.81 | 0.03 -0.02 0.02 | 0.00 0.01 | -1.34 -1.35", "O3 | -0.68 -2.08 -1.00 | -0.02 -0.06 -0.02 | 0.00 0.04 | -1.32 -1.32", "O4 | 1.62 -0.76 -2.13 | -0.01 0.00 0.06 | 0.00 0.01 | -1.34 -1.34", "Ga6 | 1.83 0.75 -3.50 | -0.05 0.01 0.05 | 0.00 0.00 | 2.04 2.05", "O5 | 0.19 -3.86 3.68 | 0.00 0.03 -0.05 | 0.00 0.00 | -1.35 -1.35", "O6 | 0.20 2.34 3.70 | 0.01 -0.04 -0.05 | 0.00 0.00 | -1.35 -1.35", "Ga7 | 2.08 -3.85 4.34 | 0.00 0.02 -0.03 | 0.00 0.00 | 2.04 2.05"]}, "curves_in_HSE06": {"columns": "x | Q in u½Å | the cell's energy in eV above its own minimum, of v_O–v_O(+2) | of v_O–v_O(+1). Brackets mark a point that the curve leaves out, as one charge's electrons are changing their state there or before it, and a dash one that wasn't obtained.", "points": ["-1.39 | -7.27 | 2.702 | (3.546)", "-1.09 | -5.70 | 1.460 | (2.308)", "-0.75 | -3.92 | 0.628 | (1.477)", "-0.37 | -1.95 | 0.146 | (0.983)", "0.00 | 0.00 | 0.000 | (0.753)", "0.20 | 1.05 | 0.040 | (0.587)", "0.40 | 2.09 | 0.159 | 0.368", "0.60 | 3.14 | 0.358 | 0.174", "0.80 | 4.18 | 0.637 | 0.045", "1.00 | 5.23 | 0.994 | 0.000", "1.35 | 7.08 | 1.807 | 0.148", "1.71 | 8.97 | 2.837 | 0.588", "2.54 | 13.30 | (5.823) | 2.653"]}, "host_crystal": {"primitive_cell_Å": ["0.0000 3.0398 0.0000", "-1.3888 0.0000 5.6410", "6.1283 -1.5199 0.0022"], "supercell_matrix": [[-2, -2, -1], [-4, 1, 0], [1, -1, -2]], "nearest_image_Å": 12.6, "means_over_directions_in_r²SCAN": {"optical_permittivity": 3.78, "static_permittivity": 11.0, "mean_longitudinal_optical_phonon_meV": 80}, "masses_of_one_band_and_valley_in_HSE06": {"electron": {"density_of_states": 0.27, "harmonic_mean": 0.27}, "hole": {"density_of_states": 3.7, "harmonic_mean": 3.6}}}, "notes_on_the_results": {"notes_with_values_in_HSE06_unless_they_name_another_method": ["v_O–v_O(+1) is never the lowest charge (a negative U), by at least 0.50 eV: +2 and 0 are equal at 2.95 eV from the valence band's edge, though their lowest states and its own aren't all on one kind of site."]}, "run_times": ["HSE06 relaxation and search for lower electronic states in our DFT code, 2 runs (168 atoms): 20 to 23 s each on one H200.", "HSE06 relaxation and search for lower electronic states in our DFT code (168 atoms): 31 s on one H100.", "HSE06 in our DFT code: both charges' relaxations, the points of both curves, and the searches for lower electronic states (168 atoms): 204 s on one H200.", "HSE06 relaxation of the perfect supercell, and band edges in the primitive cell, in our DFT code (170 atoms): 19 s on one H200.", "HSE06 electron–phonon couplings with the band edges in our DFT code (168 atoms): 108 s on one H200.", "DD-r²SCAN in our DFT code: both charges' relaxations, the points of both curves, and the searches for lower electronic states (168 atoms): 234 s on one H200.", "DD-r²SCAN relaxation of the perfect supercell, and band edges in the primitive cell, in our DFT code (170 atoms): 17 s on one H200.", "HISS in our DFT code: both charges' relaxations, the points of both curves, and the searches for lower electronic states (168 atoms): 221 s on one H200.", "HISS relaxation of the perfect supercell, and band edges in the primitive cell, in our DFT code (170 atoms): 51 s on one H200.", "r²SCAN in our DFT code: both charges' relaxations, the points of both curves, and the searches for lower electronic states (168 atoms): 670 s on 32 vCPUs (AMD EPYC).", "r²SCAN relaxation of the perfect supercell, and band edges in the primitive cell, in our DFT code (170 atoms): 20 s on 32 vCPUs (AMD EPYC)."]}